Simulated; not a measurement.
{"formula": "Mg4TiN4", "space_group": "P-1", "property": "pair of antisites", "of": {"defect": "Mg and Ti on each other's sites", "charge": 0}, "method": {"name": "r²SCAN supercell, relaxed in a fixed cell", "program": "dft", "known_error": "It wasn't checked against measurement; in our tests larger cells changed it by up to 0.52 eV, and may change it by more where the two atoms aren't neighbours or leave their sites."}, "notes": ["Two nearby atoms of unlike elements, from among Mg and Ti, were exchanged in a supercell of 72 atoms that repeats every 10.2 Å, and all atoms were relaxed in the fixed cell.", "Only the neutral defect was calculated, though in a crystal with a gap a charged one may cost less.", "An element's sites are numbered in the order in which the structure lists them.", "The remaining notes are on the crystal's structure and ground state.", "The gap in r²SCAN is typically 20 to 30% too narrow, by our tests."], "structure": {"cell": {"a": 5.424, "b": 5.443, "c": 8.218, "alpha": 70.68, "beta": 83.59, "gamma": 68.87}, "sites": [["Mg", "2i", 0.2267, 0.3235, 0.2957], ["Mg", "2i", 0.2366, 0.5549, 0.9259], ["Mg", "2i", 0.242, 0.9793, 0.0867], ["Mg", "2i", 0.2548, 0.7401, 0.5028], ["Ti", "2i", 0.2222, 0.1072, 0.7301], ["N", "2i", 0.0063, 0.9148, 0.696], ["N", "2i", 0.01, 0.309, 0.8792], ["N", "2i", 0.3404, 0.3196, 0.5267], ["N", "2i", 0.4929, 0.8088, 0.8915]], "relaxed_in": "r²SCAN", "starting_structure": "a calculated one from the Materials Project"}, "values": {"energy_to_exchange_two_nearby_atoms_eV": 1.23}, "ground_state": {"method": "r²SCAN", "program": "dft", "energy_above_hull_meV_per_atom": 34, "magnetic_order": "none"}, "notes_on_the_results": {"notes": ["The cheapest pair is Mg1–Ti (3.37 Å), whose exchange takes 1.23 eV.", "The mean distance to the atoms that were nearest to each site goes from 2.10 to 1.93 Å with Ti on Mg1's site (4 N) and from 1.92 to 2.07 Å with Mg on Ti's site (4 N). The only distance that shortens by 0.4 Å or more, to under 3.6 Å, is N–N, from 3.68 to 3.26 Å.", "The crystal's gap in r²SCAN is 2.23 eV, and the swap leaves no level deep in it, and no free electrons or holes. Its filled levels lie up to about 0.1 eV above the valence band.", "A learned potential (PET-OMat) gave DFT its first guesses, and found no other low minimum by pushing the atoms around this pair, leaving aside any in which it goes back. Also relaxed: Mg3–Ti (2.78 Å), 0.25 eV higher; Mg1–Ti (3.13 Å), 0.26 eV higher; Mg4–Ti (3.44 Å), 0.34 eV higher; Mg4–Ti (3.39 Å), 0.39 eV higher; Mg1–Ti (3.10 Å), 0.41 eV higher; Mg4–Ti (3.09 Å), 0.55 eV higher; Mg4–Ti (3.11 Å), 0.57 eV higher; Mg2–Ti (2.88 Å), 0.61 eV higher; Mg3–Ti (2.89 Å), 0.68 eV higher."]}, "run_times": {"this_property": ["The learned potential PET-OMat, relaxations of a supercell with an antisite pair (72 atoms, 10 defect positions): 73 s on 16 vCPUs (AMD EPYC).", "r²SCAN relaxation in a fixed cell, 11 runs (72 atoms, 8 k-points): from 14 s (4 steps) to 64 s (5 steps) on 16 vCPUs, summing to 5.3 min.", "r²SCAN single point, 21 runs (72 atoms): from 21 s (8 k-points, spin-polarised) to 74 s (3×3×3 k-mesh) on 16 vCPUs (Intel Xeon), summing to 15 min.", "r²SCAN single point, 2 runs (18 atoms): 13 s (32 k-points) and 26 s (108 k-points) on 4 vCPUs (Intel Xeon).", "Together these used 5.9 vCPU-hours.", "Its runs, timed or not, include those on the perfect crystal."]}}